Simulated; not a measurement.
{"formula": "BaCa2MgSi2O8", "space_group": "P-3", "property": "point defect", "of": {"defect": "P on Si's site"}, "method": {"name": "r²SCAN supercell at one k-point, searched from several starting structures in PBEsol, corrected for its size, and set against HSE06's band edges", "program": "VASP 6.6.1, with our DFT code for the band edges and the permittivity, and pydefect 0.10.1 for the correction", "known_error": "Twenty donors' levels were 0.15 eV from measured ones on average, but the seven deeper than 0.1 eV were 0.4 off and the worst 1.4; formation energies were 0.5 eV off for Schottky and Frenkel pairs, nearly all in halides, and a like calculation of neutral oxygen vacancies was 0.8 eV off."}, "notes": ["Charges from +1 to −3 were calculated, in a supercell of 112 atoms whose images lie 10.9 Å apart. There, at one mean-value k-point, away from Γ, VASP relaxed 20 defect structures with PBEsol, and then, with r²SCAN, the best at each charge that the defect held. A relaxation stops, often at its first step in the second functional, once it is predicted to gain under 4 meV more in the first or 8 meV in the second, and that gain is counted. One that runs out of steps may have up to 50 meV left. The size correction (after Kumagai and Oba) uses a static permittivity of 10.2 to 13.8 by axis.", "Only the nearest neighbours are listed, so longer bonds may be left out.", "The remaining notes are on the crystal's structure and ground state.", "The gap in r²SCAN is typically 20 to 30% too narrow, by our tests."], "caution": "Some of these results are doubtful; see the notes after them.", "values": {"stable_charges": null, "transition_levels": null, "formation_energy_with_fermi_level_at_valence_band_top_eV": null, "formation_energy_with_fermi_level_in_mid_gap_eV": null}, "structure": {"cell": {"a": 5.425, "c": 6.8}, "sites": [["Ba", "1a", 0, 0, 0], ["Ca", "2d", "1/3", "2/3", 0.3407], ["Mg", "1b", 0, 0, 0.5], ["Si", "2d", "1/3", "2/3", 0.7727], ["O", "2d", "1/3", "2/3", 0.0085], ["O", "6g", 0.1163, 0.3544, 0.6752]], "relaxed_in": "r²SCAN", "starting_structure": "a measured one from the Crystallography Open Database"}, "ground_state": {"method": "r²SCAN", "program": "our DFT code", "energy_above_hull_meV_per_atom": 0, "magnetic_order": "none"}, "notes_on_the_results": {"notes": ["The band edges are HSE06's, by our DFT code, 6.9 eV apart. Aligned by the mean electrostatic potential, HSE06's valence-band top lies 0.79 eV below r²SCAN's, and its conduction-band bottom 0.15 eV above r²SCAN's, whose gap is 5.99 eV with the supercell's settings. Unless it is said below, a deep level stays put while those edges move, so its depth changes by that edge's shift.", "The defect's levels aren't settled, since at a charge of 0 a run didn't finish or didn't settle.", "The study goes on without counting those runs of the defect, so none of the numbers below is settled. As the Fermi level rises through the gap, the defect's charge goes from +1 to 0, then −1, then −3. (+1/0) lies 5.56 eV above the valence-band top and 1.38 eV below the conduction-band bottom: its electron traps itself on and around one P (one with 4 O neighbours). That comes from the closed shell's own orbital, counted from the band edge, which avoids the self-interaction that spreads such a carrier. This level moves with that edge, so HSE06's shift is no part of its depth. In our tests an electron that spreads this far over its neighbours came out up to 1 eV deeper than in HSE06, where that charge often wasn't stable. (0/−1) lies 5.70 eV above the valence-band top and 1.24 eV below the conduction-band bottom. (−1/−3) lies 6.39 eV above the valence-band top and 0.55 eV below the conduction-band bottom. It takes more than one electron at once (negative U), and there the charge −2 lies 0.26 eV higher. A missing state could only deepen the donor level.", "At a charge of +1, it has 4 O at 1.52 to 1.56 Å, where Si had 4 O at 1.60 to 1.64 Å. At a charge of −1, it has 3 O at 1.63 Å, where Si had 4 O at 1.60 to 1.64 Å (of which 1 O is now 2.68 Å away), and one O atom has moved 1.5 Å away from the defect's site. At a charge of −3, it has 2 O at 1.70 to 1.79 Å, where Si had 4 O at 1.60 to 1.64 Å (of which 2 O are now 2.17 to 2.67 Å away), and lies 0.8 Å off the site, and one O atom has moved 1.0 Å off its site. At a charge of 0 the defect has the trapped electron. 27% of its orbital is on one P, with 58% in all on three O nearby. The P's 4 bonds to O, of 1.52 to 1.56 Å, lengthen by between 0.06 and 0.15 Å. The P moves 0.26 Å relative to those neighbours.", "Formation energy, not settled: −0.02 eV with the Fermi level in mid-gap (−3.49 eV at the valence-band top and −0.26 eV at the conduction-band bottom), under the conditions of growth that favour the defect most, with chemical potentials, counted from the elements at 0 K, of −0.27 eV for P and −1.66 eV for Si, in equilibrium with solid Ca₂SiO₄ from the Materials Project, solid CaMgSiO₄ from the Materials Project, solid BaP₃ from the Materials Project, solid MgO from the Materials Project and solid Ba₃(PO₄)₂ from the Materials Project. Where the energy is below zero, the defect would form until it had moved the Fermi level.", "At a charge of 0 the defect can capture a hole from the valence-band top, which frees 5.56 eV. Its luminescence isn't settled, since its levels aren't, so these numbers are only for information. The atoms then move, by 3.5 amu^½ Å in mass-weighted distance, and give 3.17 eV to phonons, so the emission peaks at 2.39 eV. Of that relaxation, 0.42 eV is the correction for the cell's size, mostly for the ions' polarisation beyond it. The motion and its forces are only those within the cell. By the forces that set off that motion, the phonons' mean energy is 63 meV, and so the Huang–Rhys factor is 51. That makes the band 1.05 eV wide at half its height in the cold, and 1.15 eV at 300 K. The two states' parabolas cross 0.45 eV up, which is the classical barrier to capture without light. Any error in HSE06's gap passes into these energies.", "At a charge of 0 at least one starting structure didn't settle, or rearranged the whole cell, and is left out.", "The remaining notes are on the crystal's structure and ground state.", "Learned potentials relaxed some other structures of this formula and put them higher, and DFT didn't calculate them, so one may still be lower."]}, "run_times": {"this_property": ["Our DFT code, r²SCAN single point (14 atoms, 72 k-points): 8 s on 4 vCPUs (AMD EPYC).", "Our DFT code, HSE06 single point with band energies (14 atoms, 36 k-points, bands at 1 k-point): 34 s on 16 vCPUs (AMD EPYC).", "Our DFT code, r²SCAN single point with band energies (14 atoms, 135 k-points, bands at 4 k-points): 8 s on 4 vCPUs (AMD EPYC).", "Our DFT code, r²SCAN DFPT Γ-point phonons, permittivity and Born charges with their ground state (14 atoms, 72 k-points, further k-points of its own for the field's response): 18 s on 16 vCPUs (AMD EPYC).", "pydefect, finite-size charge corrections, 27 runs: 2 to 4 s each on 4 vCPUs (AMD EPYC), summing to 68 s.", "Its runs, timed or not, include those on the perfect crystal, and any on an element, but not those behind its hull of competing phases."]}}